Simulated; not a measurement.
{"formula": "Ag2SO4", "space_group": "Fddd", "property": "orbital make-up of the electronic states", "method": {"name": "r²SCAN, with Löwdin's projections of the states", "program": "our DFT code", "known_error": "In our tests on 61 crystals, our DFT code and VASP agreed within 0.05 eV on a centre and 1 point on a share nine times in ten, but another choice of orbitals often changes a share by 10 to 60% of itself, and typically moves a centre by 0.1 eV, or by 0.3 for an early metal's d and 0.7 for a metal's p."}, "notes": ["Our DFT code projects the states on free atoms' orbitals, made orthogonal by Löwdin's method, and our own script averages over energy, so counts and shares are approximate.", "A shell's centre is the mean energy of the middle 80% of its filled states, over all its element's atoms, and its marks are the means around their 10% and 90% points. Its count includes its share of the bonds, so a formally empty shell has one too.", "What a shell has below the lowest energy that is counted, as in the 2s bands of N, O and F, is left out, so its count can be short.", "Energies are from the valence-band top, and states are counted down to −12 eV. A shell may have gaps between its marks, so its centre is a mean and needn't be a level. Weight in a distant band can pull a mark far out, and the centre too.", "The shares of the highest filled and the lowest empty state are means over any states that are degenerate with them. Those within 0.3 eV can differ, since a flatter band nearby can outweigh that state.", "The remaining notes are on the crystal's structure and ground state.", "r²SCAN puts Cu's and Ag's filled d levels too high, so such a compound's gap is typically 0.8 to 1.5 eV too narrow, and can close."], "caution": "Some of these results are doubtful; see the notes after them.", "structure": {"origin_choice": 2, "cell": {"a": 5.574, "b": 10.954, "c": 12.542}, "sites": [["Ag", "16f", 0.125, 0.4263, 0.125], ["S", "8a", 0.125, 0.125, 0.125], ["O", "32h", 0.0267, 0.2955, 0.4436]], "relaxed_in": "r²SCAN", "starting_structure": "a measured one from the Crystallography Open Database"}, "values": {"filled_shells": {"Ag 4d": {"electrons_per_atom": 9.9, "centre_eV": -1.75, "lower_mark_eV": -3.4, "upper_mark_eV": -0.8}, "S 3p": {"electrons_per_atom": 1.2, "centre_eV": -7.5, "lower_mark_eV": -8.0, "upper_mark_eV": -4.4}, "O 2p": {"electrons_per_atom": 4.9, "centre_eV": -4.38, "lower_mark_eV": -8.1, "upper_mark_eV": -1.2}}, "shares_within_0.3_eV_of_the_valence_band_top_percent": {"Ag 4d": 58, "O 2p": 40, "the rest": 2}, "shares_within_0.3_eV_of_the_conduction_band_bottom_percent": {"Ag 4d": 4, "O 2p": 2, "the rest": 94}, "shares_of_the_highest_filled_state_percent": {"Ag 4d": 56, "O 2p": 43, "the rest": 1}, "shares_of_the_lowest_empty_state_percent": {"Ag 4d": 4, "the rest": 96}}, "ground_state": {"method": "r²SCAN", "program": "our DFT code", "energy_above_hull_meV_per_atom": 0, "magnetic_order": "none"}, "notes_on_the_results": {"notes": ["The rest of the states lies in shells that aren't named, such as most elements' outer s, or in no orbital, as between the atoms. At the conduction-band bottom it is so large that the named shells are a poor description. Most metals' empty p shells aren't projected on, so their neighbours' counts and shares take in part of that weight.", "The remaining notes are on the crystal's structure and ground state.", "Its cell's b ends 7% longer than in the measured structure from which it began, which is beyond the usual error."]}, "run_times": {"this_property": ["Our DFT code, r²SCAN single point with density of states (14 atoms, 6×6×6 k-mesh, 12×12×12 k-mesh for the density of states): 22 s on 16 vCPUs (AMD EPYC)."]}}